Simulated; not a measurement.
{"formula": "MgAg6Al5", "space_group": "Cmmm", "property": "electric field gradients and quadrupole couplings", "method": {"name": "r²SCAN", "program": "dft", "known_error": "In our tests on 74 crystals, 83 quadrupole couplings of various elements lay typically 10% from the measured ones, and within 25% four times in five, though small ones can be far off."}, "caution": "Some of these results are doubtful; see the notes after them.", "values": {"sites": null}, "structure": {"cell": {"a": 4.127, "b": 12.422, "c": 7.775}, "sites": [["Mg", "2a", 0, 0, 0], ["Ag", "4l", 0, 0.5, 0.2545], ["Ag", "8n", 0, 0.1673, 0.2549], ["Al", "2d", 0, 0, 0.5], ["Al", "4i", 0, 0.3278, 0], ["Al", "4j", 0, 0.3328, 0.5]], "relaxed_in": "r²SCAN", "starting_structure": "a calculated one from the Alexandria database"}, "ground_state": {"method": "r²SCAN", "program": "dft", "energy_above_hull_meV_per_atom": 63, "magnetic_order": "none"}, "notes_on_the_results": {"notes": ["The gradients are for atoms at rest. Vzz is the tensor's principal value of largest size, in 10²¹ V/m², and η its asymmetry. C_Q is the size of eQVzz/h, for ²⁷Al, which has spin 5/2 and Q = +146.6 mb (Stone, IAEA, INDC(NDS)-0833, 2021). A site's number counts its element's sites in the structure's order. None is given as a value, since a gradient at Al didn't settle.", "The gradient at Al1 didn't settle, since its Vzz of about −0.04 changes by 0.07 on a coarser mesh of k-points.", "At Al2, Vzz = +0.66 along c and η = 0.00, so ²⁷Al has C_Q = 2.35 MHz and its highest NQR line at 0.705 MHz. A coarser mesh of k-points changes it by 12%.", "The gradient at Al3 didn't settle, since its Vzz of about +0.11 changes by 0.04 on a coarser mesh of k-points.", "By Löwdin's projections, Al2's p orbital along the axis of Vzz holds 0.90 electrons, and the two across it 0.94 each on average. These counts move charge from anions to cations, so they compare only between sites with like neighbours, and to about 0.03 electron. In our tests an imbalance of under 0.2 electron followed the gradient poorly.", "Vzz at other sites: Mg +0.07 (with η = 0.87, so of unsure sign), Ag1 −1.26, Ag2 +0.71. Vzz at Ag is unsure, since it changes much with the k-points.", "At another element's site that isn't called unsure, a coarser mesh of k-points may change the gradient by up to a quarter, or by 0.04 × 10²¹ V/m² where it is small."]}, "run_times": {"this_property": ["r²SCAN single point with electric field gradients (12 atoms, 960 k-points): 15 s on 16 vCPUs (AMD EPYC).", "r²SCAN single point with electric field gradients (12 atoms, 432 k-points): 19 s on 4 vCPUs (AMD EPYC).", "r²SCAN single point (12 atoms, 432 k-points): 24 s on 4 vCPUs (AMD EPYC).", "Together these used 6.9 vCPU-minutes."]}}